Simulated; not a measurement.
{"formula": "Sr(BF4)2", "space_group": "P-3m1", "property": "large polarons", "method": {"name": "r²SCAN+rVV10, by Fröhlich's model and Feynman's solution of it, from the band masses, the Born charges and the vibrations at Γ, with the response to a field in r²SCAN", "program": "dft", "known_error": "In our tests on six simple semiconductors and halides, the electrons' coupling lay within 20% of the value that follows from measurements in five (listed by Devreese, arXiv:cond-mat/0004497) and was half of it in CuCl (whose measured phonon we took from memory), and holes, edges of d or f bands and compounds of Pb, Bi or Po weren't tested."}, "notes": ["Masses are in electron masses, at the polar phonons' energy from each band edge, and α is the Fröhlich coupling. The model leaves out short-range forces, which can trap a carrier whatever its α.", "The remaining notes are on the crystal's structure and ground state.", "The gap of a halide in r²SCAN+rVV10 is typically 25 to 35% too narrow, by our tests."], "caution": "Some of these results are doubtful; see the notes after them.", "structure": {"cell": {"a": 5.799, "c": 4.705}, "sites": [["Sr", "1a", 0, 0, 0], ["B", "2d", "1/3", "2/3", 0.3863], ["F", "2d", "1/3", "2/3", 0.6772], ["F", "6i", 0.2019, 0.7981, 0.2799]], "relaxed_in": "r²SCAN+rVV10", "starting_structure": "a calculated one from the Alexandria database"}, "values": {"electron_frohlich_coupling": 4.54, "electron_polaron_binding_meV": 246, "electron_polaron_mass_m_e": 2.3, "hole_frohlich_coupling": 15.1, "hole_polaron_binding_meV": null, "hole_polaron_mass_m_e": null, "mean_longitudinal_polar_phonon_meV": 51}, "ground_state": {"method": "r²SCAN+rVV10", "program": "dft", "energy_above_hull_meV_per_atom": 42, "magnetic_order": "none"}, "notes_on_the_results": {"notes": ["ε∞ is 1.90 and ε₀ is 4.45, and 1/ε∞ − 1/ε₀, as a mean over directions, is 0.302. The longitudinal polar modes that screen most lie between 26 and 150 meV. One mean stands for them only roughly.", "Electrons, at Γ: the conductivity mass is 0.71, and α uses ⟨√m⟩² = 0.71. Summed over the polar modes, α is 4.54, and with a mean phonon of 51 meV the length √(ħ/2mω) is 10.3 Å. The polaron is bound by 246 meV, and its mass is 2.3.", "Holes, at A: the conductivity mass is 8.4, and α uses ⟨√m⟩² = 7.9, over 2 bands. Summed over the polar modes, α is 15.10, and with a mean phonon of 51 meV the length √(ħ/2mω) is 3.1 Å. The polaron is bound by 1370 meV, and its mass is 7700. The bands' mixing, which is left out, would make the polaron heavier. By direction and band, the masses run from about 4.0 to 14 or more, so one mass stands for them only roughly. The polaron's binding and mass count as no value, since so strongly coupled a carrier may well trap itself and hop, which a large polaron's model doesn't describe.", "The remaining notes are on the crystal's structure and ground state.", "The crystal's relaxation moved far from the starting structure.", "The crystal lies 42 meV per atom above another structure of this formula, one built by analogy with a form of BaB₂F₈, in space group C2/m.", "Another structure of this formula, in space group Pbca, lies 38 meV per atom below the crystal."]}, "run_times": {"this_property": ["r²SCAN+rVV10 finite-difference Γ-point phonons with their ground state (11 atoms, 80 k-points): 18 s on 16 vCPUs (AMD EPYC).", "r²SCAN DFPT permittivity and Born charges with their ground state (11 atoms, 80 k-points, further k-points of its own for the field's response): 11 s on 16 vCPUs (Intel Xeon).", "r²SCAN+rVV10 single point with band energies, 2 runs (11 atoms, 80 k-points, bands at 56 k-points): 9 to 10 s each on 4 vCPUs (Intel Xeon).", "Together these used 9.0 vCPU-minutes."]}}